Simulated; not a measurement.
{"formula": "Hf2ZrTiN", "space_group": "P4/mmm", "property": "relaxed structure and formation energy", "method": {"name": "r²SCAN", "program": "dft", "known_error": "On compounds other than oxides and halides in our tests, it missed measured formation enthalpies by 0.06 eV per atom and volumes by 1.6% on average. Its competing phases and elements may have used any of our builds. Put on one zero, their energies agreed within 0.13 meV per atom in nine of ten, but about one magnetic run in fifty ended in another state."}, "notes": ["A learned potential took the relaxation's first steps, and DFT finished it. No distortion of lower symmetry was looked for, except any that an order of spins or orbitals brings, so the crystal may be unstable against one.", "The values with spin–orbit coupling rest on a further run, with no atom moved. All the others leave it out.", "The hull is built from a list of measured and predicted phases of these elements, in the same method. Most of those were relaxed by a learned potential and then loosely by DFT, which in a few left the potential's cell as it was.", "In our tests the cohesive energies of 22 transition metals missed by 0.4 eV per atom on average, and a compound carries its elements' errors in proportion.", "The states at the Fermi level are averaged over about 0.1 eV.", "Our list of phases has no other structure of this formula, so none was compared."], "values": {"formation_energy_eV_per_atom": -0.756, "energy_above_hull_meV_per_atom": 117, "cohesive_energy_eV_per_atom": 6.33, "band_gap_eV": 0.0, "states_at_fermi_level_per_eV_per_atom": 0.97, "unenhanced_sommerfeld_coefficient_mJ_per_K2_per_mol_of_atoms": 2.29, "density_g_per_cm3": 9.81, "volume_Å3_per_atom": 17.26, "magnetic_order": "none", "formation_energy_with_spin_orbit_eV_per_atom": -0.756, "band_gap_with_spin_orbit_eV": 0.0, "states_at_fermi_level_with_spin_orbit_per_eV_per_atom": 0.96, "dimensions_of_bonding": 3, "is_polar": false, "nearest_neighbours_Å": {"Ti–N": 2.09, "Hf–N": 2.27, "Hf–Zr": 3.09}, "neighbours": {"Hf": "2 N at 2.27 Å (180° apart), 4 Zr at 3.09 Å, 4 Ti at 3.09 Å and 4 Hf at 3.22 Å", "Zr": "8 Hf at 3.09 Å and 4 Ti at 3.22 Å [cuboctahedron]", "Ti": "2 N at 2.09 Å (180° apart), 8 Hf at 3.09 Å and 4 Zr at 3.22 Å", "N": "2 Ti at 2.09 Å and 4 Hf at 2.27 Å [NTi₂Hf₄ octahedron]"}, "lowest_mixture_of_other_formulas": [{"formula": "HfTi2N", "space_group": "Cmmm", "share_of_atoms": 0.4, "formation_energy_eV_per_atom": -1.117, "structure_is_from": "OQMD"}, {"formula": "Hf3N", "space_group": "P6_322", "share_of_atoms": 0.3, "formation_energy_eV_per_atom": -1.051, "structure_is_from": "Alexandria"}, {"formula": "HfZr2", "space_group": "P6/mmm", "share_of_atoms": 0.225, "formation_energy_eV_per_atom": -0.03, "structure_is_from": "OQMD"}, {"formula": "Zr2N", "space_group": "P4_2/mnm", "share_of_atoms": 0.075, "formation_energy_eV_per_atom": -1.38, "structure_is_from": "the Materials Project"}], "energy_above_that_mixture_meV_per_atom": 117}, "structure": {"cell": {"a": 4.547, "c": 4.175}, "sites": [["Hf", "2e", 0, 0.5, 0.5], ["Zr", "1a", 0, 0, 0], ["Ti", "1c", 0.5, 0.5, 0], ["N", "1d", 0.5, 0.5, 0.5]], "relaxed_in": "r²SCAN", "before_relaxation": {"source": "a calculated one from the Alexandria database", "space_group": "P4/mmm", "cell": {"a": 4.548, "c": 4.205}, "sites": [["Hf", "2e", 0, 0.5, 0.5], ["Zr", "1a", 0, 0, 0], ["Ti", "1c", 0.5, 0.5, 0], ["N", "1d", 0.5, 0.5, 0.5]]}}, "notes_on_the_results": {"notes": ["The formation energy is relative to hcp Hf, ω-Zr (lower in r²SCAN than its usual form), ω-Ti (lower in r²SCAN than its usual form) and N₂ molecules.", "No lower state came from starting with parallel or opposed spins."]}, "run_times": {"relaxation_and_ground_state": ["The learned potential PET-MAD, first guess at the structure, which DFT may not use (5 atoms): 17 s on 4 vCPUs (AMD EPYC).", "r²SCAN single point, 18 runs: from 4 s (5 atoms, 360 k-points, light settings) to 28 s (10 atoms, 192 k-points, spin-polarised, light settings) on 4 vCPUs, summing to 4.1 min.", "r²SCAN single point (10 atoms, 192 k-points, spin-polarised, light settings): 7 s on 16 vCPUs (Intel Xeon).", "r²SCAN relaxation (5 atoms, 432 k-points, 6 steps): 13 s on 4 vCPUs (Intel Xeon).", "r²SCAN single point with band energies (5 atoms, 490 k-points, bands at 229 k-points): 8 s on 4 vCPUs (Intel Xeon).", "r²SCAN single point with density of states (5 atoms, 250 k-points, 2,000-point k-mesh for the density of states): 9 s on 4 vCPUs (Intel Xeon).", "r²SCAN+SOC single point with density of states (5 atoms, 250 k-points, 2,000-point k-mesh for the density of states): 10 s on 16 vCPUs (AMD EPYC).", "Together these used 24 vCPU-minutes."]}}